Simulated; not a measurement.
{"formula": "CaWO4", "space_group": "I4_1/a", "property": "point defect", "of": {"defect": "interstitial Ca"}, "method": {"name": "DD-RSH-CAM supercell at one k-point, with the atoms held where r²SCAN left them after a search in PBEsol, and corrected for its size", "program": "VASP 6.6.1, with our DFT code for the band gap and the permittivities, and pydefect 0.10.1 for the correction", "known_error": "This sort of defect wasn't checked systematically, but donors' levels deeper than 0.1 eV were 0.4 eV from measured ones on average, and anion vacancies' 0.2 eV."}, "notes": ["Charges from +2 to −2 were calculated, in a supercell of 60 atoms whose images lie 10.0 Å apart. There, at one mean-value k-point, away from Γ, VASP relaxed 13 defect structures with PBEsol, and then, with r²SCAN, the best at each charge that the defect held. A relaxation stops, often at its first step in the second functional, once it is predicted to gain under 4 meV more in the first or 8 meV in the second, and that gain is counted. One that runs out of steps may have up to 50 meV left. The size correction (after Kumagai and Oba) uses a static permittivity of 9.3 to 10.9 by axis.", "Only its likeliest places were calculated, so a lower one may have been missed.", "The remaining notes are on the crystal's structure and ground state.", "In a wide-gap oxide of Ti, V, Nb, Ta, Mo or W, the gap in r²SCAN is typically 0 to 15% below the measured edge of absorption, by our tests."], "caution": "Some of these results are doubtful; see the notes after them.", "structure": {"origin_choice": 2, "cell": {"a": 5.243, "c": 11.342}, "sites": [["Ca", "4a", 0, 0.25, 0.125], ["W", "4b", 0, 0.25, 0.625], ["O", "16f", 0.1533, 0.0086, 0.711]], "relaxed_in": "r²SCAN", "starting_structure": "a measured one from the Crystallography Open Database"}, "values": {"stable_charges": null, "transition_levels": null}, "ground_state": {"method": "r²SCAN", "program": "our DFT code", "energy_above_hull_meV_per_atom": 0, "magnetic_order": "none"}, "notes_on_the_results": {"notes": ["VASP then ran DD-RSH-CAM on five of the defect's structures and on the perfect cell, with the atoms held. Those are the states that were stable in r²SCAN or might become so, and the hybrid hasn't tested any other charge. The valence-band top is the perfect cell's highest level, moved by r²SCAN's step from its k-point to the true top, and the gap of 7.3 eV is DD-RSH-CAM's by our DFT code. These values leave out spin–orbit coupling, which narrows the ground state's gap by 0.04 eV. DD-RSH-CAM's share of exact exchange falls from 100% at short range to 28% at long range, which is the inverse of the crystal's electronic permittivity, and is half way between at 0.3 Å. Where a band edge is made of d levels whose shell isn't full, DD-RSH-CAM's gap can be far too wide: by 1 to 3 eV in the monoxides from MnO to NiO (Liu et al., 2020, J. Phys.: Condens. Matter 32, 015502). In our tests it is 0.7 eV too wide in TiO₂, whose shell is empty, and in LiCoO₂, whose cobalt has no moment, it is 6.5 eV where HSE06 gives 4.2.", "Its levels in DD-RSH-CAM aren't settled, since not every run finished soundly.", "Counting from the valence-band top, the study from r²SCAN's energies, in HSE06's gap of 5.7 eV, has (+2/+1) at 3.86 eV; (+1/0) at 4.55 eV; (0/−1) at 4.77 eV. That puts (+2/+1) 1.82 eV, (+1/0) 1.13 eV and (0/−1) 0.92 eV below HSE06's conduction-band bottom. Not all of that study's levels are settled.", "These further numbers aren't settled. By DD-RSH-CAM's own states, at +2, +1, 0 and −1, (+2/+1) lies 2.61 eV below the conduction-band bottom, and (+1/−1) lies 1.84 eV below the conduction-band bottom.", "The remaining notes are on the crystal's structure and ground state.", "An estimate puts this formula's other structure higher. It rests on a stored DFT result in our DFT code's r²SCAN+rVV10, shifted by a fit to the scale of our DFT code's r²SCAN. Only the shift depends on a structure that a learned potential relaxed."]}, "run_times": {"this_property": ["Our DFT code, r²SCAN DFPT permittivity and Born charges with their ground state (12 atoms, 75 k-points, further k-points of its own for the field's response): 5 s on 16 vCPUs (AMD EPYC).", "Our DFT code, RPA@r²SCAN dielectric matrix at one q-point with its ground state (12 atoms, 9 k-points, 650 empty bands, 150 eV screening cutoff): 12 s on 16 vCPUs (AMD EPYC).", "Our DFT code, DD-RSH-CAM single point (12 atoms, 32 k-points): 20 s on 16 vCPUs (AMD EPYC).", "Our DFT code, DD-RSH-CAM's screened stand-in single point with band energies (12 atoms, 32 k-points, bands at 1 k-point): 17 s on 16 vCPUs (AMD EPYC).", "Our DFT code, r²SCAN single point (12 atoms, 75 k-points): 6 s on 4 vCPUs (AMD EPYC).", "Our DFT code, HSE06 single point with band energies (12 atoms, 32 k-points, bands at 1 k-point): 16 s on 16 vCPUs (AMD EPYC).", "Our DFT code, r²SCAN single point with band energies (12 atoms, 128 k-points, bands at 4 k-points): 9 s on 4 vCPUs (AMD EPYC).", "Our DFT code, r²SCAN DFPT Γ-point phonons, permittivity and Born charges with their ground state (12 atoms, 75 k-points, further k-points of its own for the field's response): 15 s on 16 vCPUs (AMD EPYC).", "pydefect, finite-size charge corrections, 17 runs: 2 to 4 s each on 4 vCPUs, summing to 41 s.", "Its runs, timed or not, include those on the perfect crystal, and the semilocal search for the defect's structures."]}}